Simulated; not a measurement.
{"formula": "Sc2AlSi", "space_group": "Amm2", "property": "relaxed structure and formation energy", "method": {"name": "r²SCAN", "program": "dft", "known_error": "On alloys and other crystals with few anions or none in our tests, it missed measured formation enthalpies by 0.05 eV per atom and volumes by 1.5% on average. Its competing phases and elements may have used any of our builds. Put on one zero, their energies agreed within 0.13 meV per atom in nine of ten, but about one magnetic run in fifty ended in another state."}, "notes": ["A learned potential took the relaxation's first steps, and DFT finished it. No distortion of lower symmetry was looked for, except any that an order of spins or orbitals brings, so the crystal may be unstable against one.", "The hull is built from a list of measured and predicted phases of these elements, in the same method. Most of those were relaxed by a learned potential and then loosely by DFT, which in a few left the potential's cell as it was.", "In our tests the cohesive energies of 22 transition metals missed by 0.4 eV per atom on average, and a compound carries its elements' errors in proportion.", "The states at the Fermi level are averaged over about 0.1 eV.", "A label such as Sc1 counts that element's sites, in the structure's order.", "The formation energy is relative to hcp Sc (ferromagnetic in r²SCAN, unlike the real metal; the moments lower that metal by about 40 meV per Sc atom), fcc Al and diamond Si.", "Our list of phases has no other structure of this formula, so none was compared."], "structure": {"cell": {"a": 3.813, "b": 4.044, "c": 10.168}, "sites": [["Sc", "2a", 0, 0, 0], ["Sc", "2b", 0.5, 0, 0.2789], ["Al", "2a", 0, 0, 0.7159], ["Si", "2b", 0.5, 0, 0.5583]], "relaxed_in": "r²SCAN", "before_relaxation": {"source": "a calculated one from the Alexandria database", "space_group": "Amm2", "cell": {"a": 3.827, "b": 4.028, "c": 10.182}, "sites": [["Sc", "2a", 0, 0, 0], ["Sc", "2b", 0.5, 0, 0.28], ["Al", "2a", 0, 0, 0.7168], ["Si", "2b", 0.5, 0, 0.5583]]}}, "values": {"formation_energy_eV_per_atom": -0.657, "energy_above_hull_meV_per_atom": 55, "cohesive_energy_eV_per_atom": 4.74, "band_gap_eV": 0.0, "states_at_fermi_level_per_eV_per_atom": 0.58, "unenhanced_sommerfeld_coefficient_mJ_per_K2_per_mol_of_atoms": 1.37, "density_g_per_cm3": 3.07, "volume_Å3_per_atom": 19.6, "magnetic_order": "none", "dimensions_of_bonding": 3, "is_polar": true, "nearest_neighbours_Å": {"Al–Si": 2.49, "Sc–Si": 2.84}, "neighbours": {"Sc1": "4 Si at 2.84 Å, 3 Al (1 at 2.89 and 2 at 2.98 Å) and 6 Sc (2 at 3.42 and 4 at 3.57 Å)", "Sc2": "3 Si (1 at 2.84 and 2 at 3.02 Å), 4 Al at 2.85 Å and 6 Sc (2 at 3.42 and 4 at 3.57 Å)", "Al": "2 Si at 2.49 Å (100° apart) and 7 Sc (4 at 2.85, 1 at 2.89 and 2 at 2.98 Å)", "Si": "2 Al at 2.49 Å (100° apart) and 7 Sc (5 at 2.84 and 2 at 3.02 Å)"}, "shortest_distances_of_other_pairs_Å": {"Al–Al": 3.81, "Si–Si": 3.81}, "lowest_mixture_of_other_formulas": [{"formula": "Sc5Si3", "space_group": "P6_3/mcm", "share_of_atoms": 0.5, "formation_energy_eV_per_atom": -0.81, "structure_is_from": "the Materials Project"}, {"formula": "ScAl2", "space_group": "Fd-3m", "share_of_atoms": 0.375, "formation_energy_eV_per_atom": -0.53, "structure_is_from": "the Materials Project"}, {"formula": "ScSi", "space_group": "Cmcm", "share_of_atoms": 0.125, "formation_energy_eV_per_atom": -0.87, "structure_is_from": "the Materials Project"}], "energy_above_that_mixture_meV_per_atom": 55}, "notes_on_the_results": {"notes": ["The relaxed crystal is itself among the listed phases, one from Alexandria.", "No lower state came from starting with parallel or opposed spins."]}, "run_times": {"relaxation_and_ground_state": ["The learned potential PET-MAD, first guess at the structure, which DFT may not use (4 atoms): 16 s on 4 vCPUs (AMD EPYC).", "r²SCAN single point, 9 runs: from 6 s (4 atoms, 480 k-points, light settings) to 28 s (8 atoms, 200 k-points, spin-polarised, light settings) on 4 vCPUs (AMD EPYC), summing to 1.9 min.", "r²SCAN single point, 2 runs (8 atoms, spin-polarised, light settings): 7 s (240 k-points) and 11 s (200 k-points) on 16 vCPUs (AMD EPYC).", "r²SCAN relaxation (4 atoms, 480 k-points, 5 steps): 15 s on 4 vCPUs (AMD EPYC).", "r²SCAN relaxation (4 atoms, 2,646 k-points, 6 steps): 21 s on 16 vCPUs (AMD EPYC).", "r²SCAN single point with band energies (4 atoms, 576 k-points, bands at 424 k-points): 13 s on 4 vCPUs (AMD EPYC).", "Together these used 21 vCPU-minutes."]}}